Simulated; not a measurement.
{"material": "amorphous Hf₅₅Si₃₇Zr₈ oxide", "family": "amorphous high-κ oxides", "design": {"base": "Hf", "second": "Zr", "second_percent": 8, "third": "Si", "third_percent": 37, "fourth": null, "fourth_percent": 0, "nitrogen": 0}, "nominal_atomic_percent": {"Hf": 18.33, "O": 66.67, "Si": 12.33, "Zr": 2.67}, "method": "One cell of this glass, which learned potentials quenched from the melt and DFT then relaxed. One cell's values scatter about the glass's. Springs kept the hot anions from pairing. So fast a quench leaves more disorder than a real glass has, and the composition may really crystallise or unmix. VASP then calculated the cells in r²SCAN+rVV10 at one k-point, without spin. A cell counts as relaxed if no force is over 0.15 eV/Å. A learned potential proposes how the ions follow a strain or a field, and directions in which it slides are pinned. That can leave one cell's modulus a fifth too high. The moduli are Voigt's averages, an upper bound. Neighbours are counted within 1.32 times the cation's usual distance to its three nearest anions, and their means are over the cations. The mean bond length averages each kind of bond's median. The formation energy is from the elements' crystals and molecules, whose runs had their own cutoff and k-meshes, with no correction. The electrons' responses are plain r²SCAN's. The spectrum is of independent electrons on a finer mesh, with the empty bands raised by HSE06's shift. Tauc's line is fitted where α is 30,000 to 200,000 per cm, and no gap is given where it ends well below the cells' lowest transitions. The index is at 633 nm, from ε∞ in a finite field, with that spectrum's dispersion.", "check_against_measurements": {"summary": "Against measurements on dense films and bulk glasses of oxides and oxynitrides, this method's mean error, and its root-mean-square error in a change, were: density 1% low and 5% (45 cases); Young's modulus 18% low and 21% (29 cases); index 1% high and 3% (34 cases); dielectric constant κ 3% low and 37% (76 cases); Tauc gap 13% low and 23% (31 cases, and 1 with no value). Over amorphous materials of all sorts, they were 1% high and 2% for 50 bond lengths, and 1% high and 13% for 53 coordination numbers. No formation energy or thermal conductivity was compared.", "properties": {"density": {"bar": "met", "least_change_taken_as_resolved": "12%"}, "Young's modulus": {"bar": "missed, with an error in a change of 21% (23% among films), against a bar of 11% and 64% for predicting no change", "least_change_taken_as_resolved": "26%"}, "refractive index": {"bar": "missed, with an error in a change of 4.1% among films, against a bar of 3.5% and 19% for predicting no change", "least_change_taken_as_resolved": "7%"}, "dielectric constant κ": {"bar": "missed, with an error in a change of 37% (45% among films), against a bar of 15% and 90% for predicting no change", "least_change_taken_as_resolved": "57%"}, "Tauc gap": {"bar": "missed, with an error in a change of 23%, against a bar of 9% and 39% for predicting no change", "least_change_taken_as_resolved": "26%"}, "mean bond length": {"bar": "missed, with an error in a change of 2.7% among films, against a bar of 2% and 22% for predicting no change", "least_change_taken_as_resolved": "4%"}, "mean coordination number": {"bar": "missed, with an error in a change of 13% (15% among films), against a bar of 10% and 69% for predicting no change", "least_change_taken_as_resolved": "17%"}}}, "atoms_in_the_cell": {"Hf": 19, "O": 68, "Si": 13, "Zr": 2}, "density_g_per_cm3": 6.204, "youngs_modulus_gpa": 84.664, "mean_coordination": 5.206, "mean_bond_length_angstrom": 1.949, "formation_energy_ev_per_atom": -3.383, "bulk_modulus_gpa": 63.198, "shear_modulus_gpa": 33.157, "failures": [], "structure_from_the_learned_potential": {"cubic_cell_side_angstrom": 11.077, "positions_angstrom": {"Hf": [[7.682, 0.801, 6.182], [5.707, 9.876, 4.626], [1.88, 8.924, 4.21], [2.887, 5.045, 10.436], [2.664, 5.895, 2.756], [0.576, 10.286, 1.283], [1.358, 3.241, 4.276], [2.999, 5.606, 5.948], [0.274, 0.6, 7.004], [0.334, 2.372, 9.874], [7.764, 3.128, 11.016], [9.458, 10.6, 3.856], [2.513, 2.243, 1.291], [5.698, 6.033, 4.15], [5.427, 3.422, 2.006], [5.411, 2.849, 5.13], [8.463, 7.411, 3.999], [6.812, 6.303, 7.123], [2.941, 2.57, 7.3]], "O": [[7.745, 5.756, 5.337], [7.018, 2.254, 1.389], [9.893, 7.757, 5.302], [6.261, 7.473, 0.235], [9.715, 0.35, 5.932], [1.6, 7.545, 2.965], [3.336, 3.461, 5.477], [3.75, 6.797, 4.421], [5.163, 5.188, 5.917], [3.156, 6.162, 0.872], [9.972, 0.196, 2.024], [0.276, 9.949, 3.712], [7.492, 2.794, 5.974], [8.806, 8.978, 2.939], [1.486, 1.661, 8.456], [10.653, 3.889, 8.827], [6.415, 2.776, 9.614], [1.591, 3.52, 10.907], [10.141, 0.843, 8.762], [3.23, 6.563, 7.646], [9.603, 1.884, 10.956], [1.21, 1.932, 5.889], [2.498, 10.103, 2.426], [1.414, 7.688, 5.816], [6.656, 4.778, 0.642], [6.238, 4.983, 8.424], [9.426, 3.98, 1.195], [4.224, 9.223, 0.653], [2.226, 3.891, 2.534], [5.164, 10.158, 2.829], [4.638, 5.178, 2.725], [8.85, 1.696, 3.782], [5.838, 0.818, 5.252], [0.047, 6.101, 1.039], [10.202, 7.451, 9.965], [9.375, 5.771, 3.152], [8.615, 6.402, 0.688], [10.547, 8.619, 7.631], [1.489, 10.247, 6.413], [8.459, 9.279, 9.046], [5.568, 7.801, 7.418], [4.26, 7.521, 9.729], [5.123, 2.714, 7.236], [4.021, 3.478, 0.589], [10.523, 3.579, 3.734], [10.058, 3.941, 6.276], [3.853, 3.824, 8.933], [5.899, 9.587, 9.788], [10.299, 10.284, 10.822], [7.823, 0.318, 10.182], [6.928, 6.644, 2.601], [0.989, 1.784, 2.766], [1.434, 6.275, 9.931], [1.588, 5.225, 4.556], [6.455, 7.937, 4.739], [3.537, 0.684, 7.015], [6.614, 3.977, 3.824], [4.532, 2.358, 3.376], [3.44, 9.254, 7.919], [0.957, 8.524, 0.457], [10.924, 6.154, 7.254], [3.724, 9.681, 5.301], [7.69, 10.281, 4.923], [1.155, 0.975, 0.297], [6.939, 11.0, 7.758], [1.608, 4.287, 7.192], [3.893, 0.786, 1.142], [8.413, 6.963, 8.02]], "Si": [[3.095, 10.268, 6.722], [5.159, 8.464, 10.695], [7.199, 10.268, 9.161], [7.045, 6.331, 1.021], [9.446, 0.354, 10.184], [4.112, 7.798, 8.132], [9.702, 5.57, 1.566], [11.062, 4.564, 7.402], [3.961, 10.385, 1.751], [5.468, 3.573, 8.582], [11.011, 7.557, 6.456], [0.442, 7.147, 10.865], [9.429, 8.032, 8.697]], "Zr": [[10.08, 2.19, 2.269], [8.736, 3.911, 4.766]]}}, "structure_relaxed_by_dft": {"cubic_cell_side_angstrom": 11.04, "positions_angstrom": {"Hf": [[7.672, 0.818, 6.146], [5.703, 9.842, 4.625], [1.894, 8.894, 4.202], [2.892, 5.046, 10.369], [2.619, 5.88, 2.726], [0.58, 10.244, 1.307], [1.362, 3.211, 4.261], [2.959, 5.617, 5.92], [0.276, 0.568, 7.002], [0.328, 2.355, 9.864], [7.762, 3.101, 10.963], [9.432, 10.55, 3.85], [2.516, 2.247, 1.279], [5.658, 6.026, 4.114], [5.419, 3.416, 1.99], [5.374, 2.84, 5.101], [8.448, 7.381, 3.991], [6.773, 6.305, 7.072], [2.916, 2.554, 7.277]], "O": [[7.727, 5.74, 5.311], [7.012, 2.243, 1.387], [9.9, 7.767, 5.276], [6.26, 7.453, 0.23], [9.695, 0.352, 5.911], [1.546, 7.528, 2.962], [3.305, 3.453, 5.455], [3.712, 6.803, 4.382], [5.125, 5.19, 5.885], [3.133, 6.157, 0.852], [9.923, 0.197, 2.027], [0.289, 9.915, 3.669], [7.446, 2.806, 5.959], [8.781, 8.937, 2.913], [1.468, 1.641, 8.433], [10.585, 3.873, 8.829], [6.411, 2.763, 9.56], [1.597, 3.516, 10.851], [10.102, 0.804, 8.75], [3.214, 6.494, 7.661], [9.572, 1.861, 10.937], [1.203, 1.909, 5.883], [2.528, 10.074, 2.46], [1.457, 7.616, 5.823], [6.657, 4.76, 0.631], [6.21, 4.979, 8.372], [9.417, 3.967, 1.172], [4.205, 9.173, 0.669], [2.182, 3.888, 2.501], [5.19, 10.125, 2.82], [4.599, 5.169, 2.695], [8.796, 1.689, 3.8], [5.827, 0.821, 5.212], [0.087, 6.081, 1.03], [10.166, 7.443, 9.937], [9.372, 5.755, 3.137], [8.616, 6.396, 0.681], [10.528, 8.618, 7.61], [1.483, 10.19, 6.329], [8.436, 9.286, 9.026], [5.515, 7.796, 7.381], [4.244, 7.471, 9.713], [5.099, 2.702, 7.192], [4.018, 3.48, 0.569], [10.487, 3.551, 3.723], [10.01, 3.919, 6.272], [3.841, 3.797, 8.897], [5.854, 9.558, 9.741], [10.253, 10.225, 10.83], [7.772, 0.331, 10.171], [6.922, 6.611, 2.594], [0.997, 1.754, 2.766], [1.427, 6.257, 9.859], [1.558, 5.195, 4.534], [6.44, 7.9, 4.743], [3.523, 0.667, 6.999], [6.574, 3.969, 3.798], [4.463, 2.363, 3.345], [3.364, 9.203, 7.923], [1.004, 8.506, 0.444], [10.862, 6.138, 7.25], [3.747, 9.62, 5.308], [7.677, 10.228, 4.927], [1.155, 0.968, 0.306], [6.912, 10.988, 7.723], [1.587, 4.27, 7.182], [3.901, 0.783, 1.119], [8.364, 6.979, 7.985]], "Si": [[3.078, 10.213, 6.705], [5.142, 8.43, 10.666], [7.153, 10.256, 9.13], [7.046, 6.311, 1.01], [9.399, 0.325, 10.172], [4.071, 7.758, 8.12], [9.698, 5.552, 1.551], [11.006, 4.546, 7.404], [3.978, 10.355, 1.752], [5.453, 3.558, 8.538], [10.996, 7.534, 6.448], [0.461, 7.138, 10.814], [9.396, 8.03, 8.67]], "Zr": [[10.042, 2.179, 2.27], [8.7, 3.901, 4.753]]}}, "run_times": ["melt and quench on the learned potential PET-MAD-S 1.6 (with VASP's single points, to correct its pressure), 6 runs (99 to 102 atoms): 5,287 to 9,009 s each on 4 vCPUs (AMD EPYC).", "r²SCAN+rVV10 relaxation in VASP, 6 runs (99 to 102 atoms): 302 to 764 s each on 16 vCPUs (AMD EPYC, Intel Xeon).", "r²SCAN response to a field in VASP, 4 runs (99 to 102 atoms): 1,012 to 2,454 s each on 16 vCPUs (AMD EPYC, Intel Xeon).", "r²SCAN+rVV10 force constants in VASP, 4 runs (99 to 102 atoms): 534 to 1,002 s each on 16 vCPUs (AMD EPYC, Intel Xeon).", "r²SCAN+rVV10 elastic constants in VASP, 6 runs (99 to 102 atoms): 748 to 1,523 s each on 16 vCPUs (AMD EPYC, Intel Xeon).", "HSE06 levels in VASP, 4 runs (99 to 102 atoms): 200 to 247 s each on 16 vCPUs (AMD EPYC, Intel Xeon).", "r²SCAN optical spectrum in VASP, 4 runs (99 to 102 atoms): 542 to 1,145 s each on 16 vCPUs (AMD EPYC, Intel Xeon)."]}